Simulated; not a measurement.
{"material": "amorphous SiO₂/largely crystalline HfO₂ with an oxide layer of U, at 3.6×10¹⁴ cations/cm²", "family": "thinner and thicker dipole layers between amorphous silica and largely crystalline hafnia", "design": {"dopant": "U", "codopant": null, "share": 50, "cations": 4}, "added_cations_1e14_per_cm2": {"U": 3.63}, "method": "Learned potentials made this structure. NEP89 quenched the two films, and PET-MAD relaxed them, and then, with every mass set to 25 u, melted the middle of the stack at 5000 K, held it at 3200 K for 4.5 ps, cooled it to 1400 K in 9 ps and then to 100 K, and relaxed it. r²SCAN at 500 eV (PAW, Γ point, dipole correction) then relaxed it for up to 12 steps, towards 0.12 eV/Å. Atoms tagged 0 stayed where the potentials put them, and those tagged 2 moved as one body. The undoped stacks' and crystalline oxides' values were calculated beforehand in the DFT code, with the same PAW files. A threshold shift is the vacuum step of a blank, which is the same stack with a layer of HfO₂, less this stack's. The blank's layer has as many cations as this one. What HSE06 adds to the blank is taken from a blank with eight. No cell was tested for whether bonds still join the silica to the hafnia.", "check_against_measurements": "At this dose the method failed its check. With La, Al and Y, mean shifts from the blank were 0.165 V off, where predicting no shift gives 0.166, though the three came out in the measured order. From the stack with no layer, which wasn't the check's zero, they were 0.05 V off. The measured values were interpolated or scaled from other doses, and the other elements and quantities are unchecked at this one. No measured shift was compared for U.", "limits": "There is no silicon channel, gate metal or fixed charge, and the layer was put at the interface by hand. The potentials have no explicit long-range electrostatics. PET-MAD's energies favour large dipoles more than r²SCAN's do, so it probably exaggerates differences between layers. The slab's free faces can set its gap. The melt's height is fixed by an assumed volume for each oxide, which the added thickness mostly repeats.", "note": "This is one small glass. Its step scatters from glass to glass by 0.6 to 1.2 V, depending on the layer, so only the mean of many is a prediction. A state's shares are as the DFT code divides it among the atoms, and another division would give other shares.", "zero_of_the_shifts": "The blank only adds HfO₂ to HfO₂, which should shift nothing, yet its vacuum step lies 0.21 ± 0.05 V from that of the stack with no layer, for an unknown cause. So the zero of these shifts is unsure by about that much, and those from the blank were mostly more negative than the measured ones.", "threshold_shift_of_all_cells_V": {"mean": -0.295, "standard_error": 0.068, "cells": 122, "mean_from_the_stack_with_no_layer": -0.094}, "r2SCAN": {"vacuum_step_hafnia_less_silica_eV": -0.61, "slab_gap_eV": 1.067, "highest_filled_state_shares": {"Si": 0.0, "O": 0.96, "Hf": 0.04, "U": 0.0}, "lowest_empty_state_shares": {"Si": 0.0, "O": 0.1, "Hf": 0.0, "U": 0.9}, "threshold_shift_V": -1.103, "largest_force_left_eV_per_angstrom": 0.116, "dopants": {"U": {"effective_coordination_number": 4.39, "oxygen_bond_angstrom": 2.011, "share_of_its_oxygens_on_Si": 0.26, "share_of_its_oxygens_on_Hf": 0.63}}, "Si_O_Si_bridges": 41, "oxygens_on_one_Si": 14, "O_O_bonds": 0}, "structure_from_the_learned_potentials": {"cell_angstrom": [10.5, 10.5, 29.0], "elements": "Si O Si O O O O Si Si Si O Si Si O O O O O Si O O O Si Si O O Si O O Si Si O Si O O O O O Si O O Si O O O O O Si Si O O O O Si Si O O O O O O Si Si O O O O Si O Si O O O Hf Hf O Hf Hf O Hf Hf O O O O O O O O O Hf Hf Hf O O O O O O O Hf Hf Hf Hf O O O O Hf O O O Hf O O Hf O O O O O Hf O O O O O Hf O O O O Hf O Hf Hf Hf Hf O O O O O Hf O O O U O O U O O O O O O U U O", "tags": "1111100100001101100111010101011000010011100001010010110000011100101110112221112112112111112221111212111212121111121222121121221211121111121112211111111111111111", "positions_angstrom": [[6.072, 6.846, 9.441], [7.977, 1.978, 15.051], [3.93, 3.045, 13.949], [5.16, 2.828, 15.017], [7.208, 0.852, 9.627], [4.228, 0.771, 6.092], [3.615, 0.023, 8.447], [0.137, 5.279, 9.766], [8.544, 1.323, 6.208], [1.654, 8.799, 6.713], [7.317, 7.693, 6.19], [6.32, 3.353, 6.245], [7.417, 7.305, 11.98], [7.013, 3.562, 10.048], [10.498, 6.438, 8.634], [7.457, 5.656, 11.837], [9.32, 4.515, 10.239], [3.289, 8.769, 6.543], [4.272, 9.977, 7.062], [6.936, 7.738, 10.476], [8.85, 7.757, 12.61], [3.21, 7.551, 13.097], [1.027, 1.058, 5.924], [6.39, 2.26, 9.322], [3.034, 5.487, 8.109], [5.071, 1.852, 10.217], [7.544, 6.204, 6.832], [10.302, 2.694, 14.517], [8.376, 9.32, 8.073], [5.052, 1.18, 11.687], [7.998, 4.241, 11.154], [3.107, 3.1, 7.219], [0.102, 6.146, 7.054], [7.594, 2.522, 5.66], [7.888, 10.376, 5.793], [0.995, 9.114, 11.581], [9.104, 5.886, 6.525], [1.35, 9.315, 8.254], [4.202, 9.671, 15.761], [9.668, 10.405, 10.067], [2.735, 6.749, 10.441], [2.081, 4.222, 7.754], [1.308, 1.248, 7.529], [0.946, 4.78, 6.746], [2.177, 1.953, 5.146], [4.886, 10.067, 17.148], [8.712, 1.345, 7.853], [5.67, 9.73, 12.95], [7.343, 9.203, 6.793], [6.665, 4.953, 6.252], [6.063, 6.218, 14.692], [1.139, 9.95, 5.666], [4.457, 10.145, 11.882], [3.768, 6.31, 9.302], [8.544, 0.18, 8.977], [5.803, 9.532, 7.184], [6.145, 2.661, 7.723], [0.892, 7.412, 6.404], [7.179, 6.339, 8.411], [8.291, 3.142, 12.282], [1.216, 4.15, 9.212], [0.478, 0.065, 11.047], [2.012, 0.276, 8.641], [4.918, 3.121, 5.408], [4.106, 4.952, 16.408], [10.025, 1.533, 5.564], [1.667, 0.714, 10.131], [9.167, 8.605, 14.028], [5.112, 5.609, 9.993], [3.613, 2.255, 5.918], [4.738, 7.556, 8.751], [6.471, 0.662, 12.496], [1.909, 9.574, 22.006], [8.915, 7.902, 23.136], [0.176, 5.466, 21.528], [6.024, 7.08, 17.374], [8.942, 2.534, 20.927], [0.003, 5.495, 17.638], [8.924, 4.476, 22.033], [4.154, 6.187, 14.892], [5.351, 7.414, 19.229], [7.166, 6.657, 23.264], [5.441, 3.956, 18.721], [7.271, 0.983, 20.75], [5.413, 1.51, 22.71], [3.626, 8.849, 19.26], [8.763, 9.622, 18.194], [5.147, 9.881, 14.476], [1.281, 3.789, 16.596], [0.297, 6.378, 11.023], [3.656, 0.175, 22.543], [7.157, 0.174, 22.554], [5.412, 7.911, 23.129], [6.767, 8.941, 19.492], [1.527, 6.83, 17.412], [0.939, 4.946, 12.855], [3.686, 1.977, 17.207], [3.668, 9.097, 23.846], [0.081, 8.687, 19.744], [8.916, 1.506, 22.726], [0.025, 0.083, 18.74], [3.695, 0.351, 18.713], [7.412, 6.432, 16.158], [3.676, 5.469, 21.526], [3.635, 3.477, 20.556], [1.915, 1.51, 22.708], [7.14, 6.331, 19.686], [1.904, 7.003, 21.329], [9.022, 1.584, 13.28], [3.424, 0.926, 20.701], [7.283, 4.349, 16.483], [7.0, 1.852, 17.326], [1.91, 2.531, 20.972], [5.426, 4.483, 22.023], [2.664, 10.335, 15.638], [0.155, 0.172, 22.553], [5.406, 7.002, 21.323], [3.665, 6.655, 23.267], [10.432, 1.147, 16.794], [0.161, 9.092, 23.854], [0.287, 8.415, 14.385], [7.233, 0.404, 18.791], [7.155, 9.095, 23.854], [8.971, 6.771, 17.723], [1.925, 4.48, 22.024], [0.166, 6.651, 23.273], [7.218, 3.504, 20.555], [7.181, 5.467, 21.526], [0.19, 3.48, 20.525], [8.81, 10.147, 13.777], [3.612, 6.277, 19.593], [5.414, 9.575, 21.994], [1.859, 1.689, 16.426], [1.866, 6.324, 14.932], [1.612, 8.293, 15.942], [8.606, 7.882, 19.385], [5.441, 2.61, 20.897], [1.912, 7.906, 23.134], [5.37, 1.296, 19.216], [0.381, 5.988, 19.562], [0.251, 0.905, 20.694], [8.918, 6.999, 21.328], [8.909, 9.57, 22.008], [1.871, 7.676, 19.302], [1.819, 1.263, 18.595], [8.323, 7.911, 15.201], [3.669, 8.089, 15.764], [1.029, 4.411, 14.655], [4.269, 2.25, 12.604], [6.344, 8.27, 12.81], [1.624, 7.196, 12.188], [0.097, 1.106, 12.186], [8.956, 1.512, 19.023], [1.381, 9.291, 17.676], [3.621, 4.616, 13.684], [9.482, 3.761, 18.032], [2.533, 2.522, 14.626], [5.342, 3.361, 16.989], [8.823, 2.753, 16.542], [9.775, 5.168, 15.688]]}, "structure_after_r2SCAN": {"cell_angstrom": [10.5, 10.5, 29.0], "elements": "Si O Si O O O O Si Si Si O Si Si O O O O O Si O O O Si Si O O Si O O Si Si O Si O O O O O Si O O Si O O O O O Si Si O O O O Si Si O O O O O O Si Si O O O O Si O Si O O O Hf Hf O Hf Hf O Hf Hf O O O O O O O O O Hf Hf Hf O O O O O O O Hf Hf Hf Hf O O O O Hf O O O Hf O O Hf O O O O O Hf O O O O O Hf O O O O Hf O Hf Hf Hf Hf O O O O O Hf O O O U O O U O O O O O O U U O", "tags": "1111100100001101100111010101011000010011100001010010110000011100101110112221112112112111112221111212111212121111121222121121221211121111121112211111111111111111", "positions_angstrom": [[6.046, 6.808, 9.434], [7.819, 1.726, 14.997], [3.758, 2.912, 13.881], [4.96, 2.645, 14.958], [7.203, 0.835, 9.627], [4.228, 0.771, 6.092], [3.615, 0.023, 8.447], [0.111, 5.256, 9.753], [8.544, 1.323, 6.208], [1.654, 8.799, 6.713], [7.317, 7.693, 6.19], [6.32, 3.353, 6.245], [7.348, 7.216, 11.978], [6.993, 3.536, 10.022], [10.498, 6.438, 8.634], [7.399, 5.573, 11.826], [9.296, 4.491, 10.224], [3.289, 8.769, 6.543], [4.272, 9.977, 7.062], [6.902, 7.682, 10.482], [8.79, 7.644, 12.585], [3.134, 7.59, 13.057], [1.027, 1.058, 5.924], [6.372, 2.235, 9.314], [3.034, 5.487, 8.109], [5.054, 1.815, 10.203], [7.544, 6.204, 6.832], [10.13, 2.544, 14.479], [8.376, 9.32, 8.073], [4.979, 1.094, 11.649], [7.974, 4.184, 11.139], [3.107, 3.1, 7.219], [0.102, 6.146, 7.054], [7.594, 2.522, 5.66], [7.888, 10.376, 5.793], [0.965, 9.032, 11.561], [9.104, 5.886, 6.525], [1.35, 9.315, 8.254], [4.088, 9.525, 15.722], [9.662, 10.387, 10.064], [2.739, 6.632, 10.524], [2.081, 4.222, 7.754], [1.308, 1.248, 7.529], [0.946, 4.78, 6.746], [2.177, 1.953, 5.146], [4.787, 9.911, 17.111], [8.712, 1.345, 7.853], [5.588, 9.642, 12.919], [7.343, 9.203, 6.793], [6.665, 4.953, 6.252], [5.942, 6.039, 14.568], [1.139, 9.95, 5.666], [4.423, 10.04, 11.798], [3.757, 6.266, 9.335], [8.544, 0.18, 8.977], [5.803, 9.532, 7.184], [6.145, 2.661, 7.723], [0.892, 7.412, 6.404], [7.179, 6.339, 8.411], [8.262, 3.054, 12.237], [1.206, 4.144, 9.207], [0.467, 0.008, 11.051], [2.012, 0.276, 8.641], [4.918, 3.121, 5.408], [3.906, 4.789, 16.342], [10.025, 1.533, 5.564], [1.658, 0.673, 10.146], [9.068, 8.473, 14.006], [5.111, 5.546, 9.969], [3.613, 2.255, 5.918], [4.697, 7.536, 8.803], [6.387, 0.596, 12.501], [1.617, 9.261, 21.899], [8.623, 7.589, 23.03], [-0.116, 5.153, 21.421], [5.834, 6.85, 17.243], [8.645, 2.23, 20.822], [-0.191, 5.287, 17.57], [8.633, 4.163, 21.927], [4.048, 6.032, 14.864], [5.096, 7.118, 19.118], [6.874, 6.344, 23.157], [5.179, 3.841, 18.636], [6.997, 0.659, 20.626], [5.121, 1.197, 22.604], [3.367, 8.601, 19.112], [8.469, 9.369, 18.121], [5.009, 9.772, 14.425], [1.062, 3.644, 16.532], [0.273, 6.343, 11.019], [3.364, -0.138, 22.436], [6.865, -0.139, 22.448], [5.121, 7.598, 23.023], [6.459, 8.666, 19.394], [1.312, 6.641, 17.306], [0.747, 4.767, 12.787], [3.426, 1.81, 17.159], [3.376, 8.784, 23.74], [-0.185, 8.414, 19.623], [8.624, 1.193, 22.62], [-0.267, -0.179, 18.636], [3.414, 0.13, 18.621], [7.265, 6.237, 16.062], [3.384, 5.156, 21.42], [3.344, 3.178, 20.448], [1.623, 1.197, 22.602], [6.862, 6.055, 19.578], [1.612, 6.69, 21.223], [8.898, 1.444, 13.229], [3.15, 0.618, 20.593], [7.088, 4.132, 16.407], [6.718, 1.676, 17.227], [1.614, 2.233, 20.862], [5.134, 4.17, 21.916], [2.549, 10.186, 15.642], [-0.137, -0.141, 22.447], [5.114, 6.69, 21.217], [3.373, 6.342, 23.16], [10.196, 0.955, 16.694], [-0.131, 8.779, 23.748], [0.196, 8.293, 14.319], [6.896, 0.127, 18.664], [6.863, 8.782, 23.748], [8.736, 6.521, 17.666], [1.633, 4.167, 21.918], [-0.126, 6.338, 23.166], [6.918, 3.198, 20.456], [6.889, 5.154, 21.419], [-0.106, 3.183, 20.422], [8.724, 10.011, 13.734], [3.324, 6.02, 19.485], [5.123, 9.262, 21.888], [1.635, 1.531, 16.351], [1.758, 6.218, 14.746], [1.487, 8.128, 15.891], [8.315, 7.624, 19.315], [5.146, 2.314, 20.84], [1.62, 7.593, 23.028], [5.082, 1.116, 19.108], [0.171, 5.699, 19.46], [-0.077, 0.612, 20.582], [8.626, 6.686, 21.222], [8.617, 9.257, 21.902], [1.64, 7.415, 19.245], [1.541, 1.07, 18.52], [8.22, 7.768, 15.17], [3.553, 7.942, 15.717], [0.84, 4.275, 14.58], [4.094, 2.099, 12.541], [6.283, 8.191, 12.806], [1.569, 7.128, 12.217], [0.054, 0.991, 12.227], [8.644, 1.28, 18.846], [1.131, 9.128, 17.573], [3.501, 4.49, 13.605], [9.239, 3.575, 17.96], [2.342, 2.41, 14.554], [5.111, 3.171, 16.941], [8.592, 2.512, 16.519], [9.614, 5.071, 15.564]]}, "run_times": ["melt and quench of 2 cells with the learned potential PET-MAD, 64 runs (160 atoms): 1,976 to 4,891 s each on 4 vCPUs (AMD EPYC, Intel Xeon).", "r²SCAN relaxation, 128 runs (160 atoms): 357 to 4,882 s each on 16 vCPUs (AMD EPYC, Intel Xeon).", "HSE06 single point, 4 runs (160 atoms): 571 to 777 s each on 16 vCPUs (AMD EPYC)."]}